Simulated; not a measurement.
{"formula": "SrCuO2(O2)", "space_group": "P-1", "property": "magnetic ground state among collinear orders", "method": {"name": "r²SCAN", "program": "dft", "known_error": "On insulators without a U in our tests, it told rightly whether a magnet has a net moment or is an antiferromagnet in 124 of 135, missed measured ordered moments by 0.4 μB on average, and gave an order to 9 of 22 that really have none. Its competing phases and elements may have used one too. Put on one zero, their energies agreed within 0.13 meV per atom in nine of ten, but about one magnetic run in fifty ended in another state."}, "notes": ["The moments are spins alone, and a site's is that within a sphere whose radius is about 0.4 of its atom's shortest bond.", "A label such as O3 counts that element's sites, in the structure's order."], "caution": "Some of these results are doubtful; see the notes after them.", "values": {"magnetic_order": "antiferromagnetic", "kind_of_order_is_decided_in_this_method": true, "net_moment_μB_per_formula_unit": 0.0, "site_moments_μB": {"O3": [0.29, -0.29], "O4": [0.21, -0.21]}, "list_of_orders": [{"order": "the ground state's order (spins opposed in all of the O3–O4 pairs at 2.18 Å)", "energy_meV_per_magnetic_atom": -2.1}, {"order": "no moments", "energy_meV_per_magnetic_atom": 0}]}, "structure": {"cell": {"a": 4.476, "b": 5.661, "c": 6.469, "alpha": 76.23, "beta": 87.42, "gamma": 86}, "sites": [["Sr", "2i", 0.217, 0.0728, 0.2131], ["Cu", "2i", 0.1937, 0.3979, 0.655], ["O", "2i", 0.0692, 0.707, 0.5089], ["O", "2i", 0.269, 0.1007, 0.8158], ["O", "2i", 0.2882, 0.5942, 0.1216], ["O", "2i", 0.4896, 0.5389, 0.7782]], "relaxed_in": "r²SCAN", "starting_structure": "a calculated one from the Alexandria database"}, "ground_state": {"method": "r²SCAN", "program": "dft", "energy_above_hull_meV_per_atom": 91}, "notes_on_the_results": {"notes": ["By their coarse meshes of k-points, the list's energies can be several meV off.", "Spins are parallel out to 1.30 Å, and opposed in all of the O3–O4 pairs at 2.44 Å and in all of the O3–O3 pairs at 2.73 Å. The spins form alternating (011) layers, 1.9 to 2.8 Å apart.", "This is the lowest state found from two collinear starts. The list's distances and energies, per magnetic atom, are from rougher runs with fewer k-points, on the structure relaxed from parallel spins. With the two compared states relaxed and with the full k-points, this state lies 13.7 meV per magnetic atom below the state without moments. The atoms that count as magnetic here are half of the O.", "This order ends lower than in the list, after a relaxation that strains the crystal by up to 3.5% and shifts atoms by up to 0.12 Å.", "Where a spin is spread over several atoms, as here, the gap in r²SCAN was typically about half of HSE06's in our tests."]}}